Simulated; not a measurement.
{"formula": "InTi3Se6", "space_group": "R-3", "property": "Bader charges", "method": {"name": "r²SCAN+rVV10, with Bader's analysis of the density", "program": "our DFT code", "known_error": "In our tests on over 100 crystals, our DFT code's and VASP's mean charges of an element differed by 0.01 e in the median, and by about 0.3 e at most, in perchlorates, where our DFT code's match a calculation with all the electrons."}, "notes": ["A Bader charge is not an oxidation state: in a salt it's usually smaller, and in an alloy it also counts how the atoms share the space.", "Our own script averages the atoms' charges, and gives any maximum of the density on a bond between two like atoms of a non-metal or metalloid to those atoms.", "Electrons between the atoms, as in an electride, count as an atom's unless the density has a maximum there."], "structure": {"cell": {"a": 6.165, "c": 23.249}, "sites": [["In", "3a", 0, 0, 0], ["Ti", "3b", 0, 0, 0.5], ["Ti", "6c", 0, 0, 0.1678], ["Se", "18f", 0.0004, 0.3326, 0.4341]], "relaxed_in": "r²SCAN+rVV10", "starting_structure": "a calculated one from the Open Quantum Materials Database"}, "values": {"mean_charges_e": {"In": 0.75, "Ti": 1.68, "Se": -0.97}, "mean_basin_volumes_Å3": {"In": 30.9, "Ti": 9.7, "Se": 31.2}}, "ground_state": {"method": "r²SCAN+rVV10", "program": "our DFT code", "energy_above_hull_meV_per_atom": 52, "magnetic_order": "none"}, "notes_on_the_results": {"notes": ["The basins leave out 3% of the cell, where the density is under 0.001 electrons per bohr³."]}, "run_times": {"this_property": ["Our DFT code, r²SCAN+rVV10 single point with Bader charges (10 atoms, 320 k-points): 16 s on 16 vCPUs (AMD EPYC)."]}}